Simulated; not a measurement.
{"property": "hyperfine couplings of a paramagnetic defect, as ESR and ENDOR would see them", "host": "wurtzite GaN", "formula": "GaN", "defect": "Sn on a site of Ga next to a vacancy of Ga", "symbol": "Sn_Ga–v_Ga", "charge": 0, "spin_S": "1", "method": "Every coupling is calculated by DFT, and not measured, in the plane-wave PAW program VASP 6.6.1 (a patched build), with the tensors as in Szász, Hornos, Marsman and Gali (Phys. Rev. B 88, 075202). Each is under its method's name: the screened hybrid HSE06; DD-PBE0, an unscreened hybrid with a share of 1/ε∞ = 0.184 of exact exchange (with ε∞ from r²SCAN in our DFT code); the meta-GGA r²SCAN; or the GGA PBEsol. With less exact exchange a trapped carrier tends to spread further. The cell has 156 sites, on r²SCAN's lattice from our DFT code, with the Γ point alone, a cutoff of 405 eV and the PAW files Ga_d_GW, N and Sn_d_GW. The starting structure and the spin came from an earlier search over sites, shapes and spins, in r²SCAN and HSE06 in our DFT code. HSE06 relaxed it at that spin, aiming at forces under 0.05 eV/Å. Each method was then made self-consistent at that one structure and spin, from HSE06's orbitals. To show the one k-point's error, which is probably smaller in the hybrids, PBEsol was also run on a 2×2×2 Monkhorst–Pack mesh. The contact term includes VASP's perturbative term for the core's polarisation at N, which VASP finds with a GGA's potential in every method. It leaves out the frozen core's polarisation at Ga and Sn. No zero-field splitting is given, since this method can't give one for spins on heavier atoms or on separate anions. The calculation is scalar-relativistic, with no spin–orbit coupling, and so has no g shift and no orbital term. It has no vibrations either. Nuclear spins, moments and abundances are from EasySpin's table, after Stone (IAEA INDC(NDS)-0658 and 0650).", "lab_check": "For nuclei other than transition-metal guests' own, the method passed its check against 73 measured couplings of 45 centres: HSE06's median error in a coupling's size was 7%, with 65 within 30%. DD-PBE0's was 7%, r²SCAN's 10% and PBEsol's 19%. HSE06's median error in 16 measured quadrupole couplings' sizes was 8%, and 58 of 71 centres had the point group of their source's model. Signs weren't checked, and many of the measured values were read from abstracts or from others' tables. Another 8 measured centres have no finished calculation.", "known_error": "In tests in HSE06 on a few centres, the largest coupling of the atom with the most spin changed by up to 7% in a cell twice as large (5 centres, in SiC, AlN, Si₃N₄ and HfO₂), by up to 3% with a higher cutoff and finer grids (9 centres), and by under 1% when relaxed further (10). In the first two of those tests, weaker couplings changed by up to 11% and 6%. All of those were at the Γ point. For five more centres in smaller cells of InGaZnO₄, In₂O₃ and ZnO, three of them at a mean-value point, the higher cutoff and finer grids changed none by over 4%. In narrower gaps the spin reaches further, and the errors are larger: for Se⁺ in Si, in PBEsol, 512 sites on a mesh changed the nearest Si's coupling by about 20%, and a weaker one by over a factor of two. Each PAW file was tested on a few small radicals or free ions, against all-electron X2C in PySCF in the same functional, with the coupling's operator by our own code. Each isotope below has VASP's error in a for the worst test with s-like spin, and for the worst with pure p or d spin, whose a comes from polarisation alone, where there was such a test. Those errors are percentages of the all-electron HSE06 value, and a positive one lies on the side away from zero. With p or d spin, much of r²SCAN's and PBEsol's difference from HSE06 in a is this error in the core's treatment, so b and the atoms' spins compare the functionals more fairly. The field gradients weren't tested in that way. Quadrupole couplings of B, Zn, Ga, Ge and In may be somewhat off. Searching 61 defects again, with three times the random moves, found a lower state at 7 of their 183 stable charges (4%).", "definitions": "Couplings are for H = S·A·I, with the state's whole spin S, and include the sign of the isotope's magnetic moment. The isotropic part a is the contact term. The axial part b is half of the dipolar principal value of largest size, so an axial tensor has a + 2b along its axis and a − b across it. At g = 2, 28.0 MHz splits a line by 1 mT. Vzz is the electric field gradient's principal value of largest size, and η is |Vxx − Vyy|/|Vzz|. In the methods other than HSE06, b and Vzz are from the principal values whose axes lie nearest to HSE06's. An atom's spin is the net spin, in electrons, of all the space that is nearer to it than to any other atom, so a vacancy's is shared among its neighbours. The parts by angular momentum are those within its PAW sphere, which misses much of a diffuse orbital and can take in some of a neighbour's. Places are in Å from the defect's middle. They and the axes are in the Cartesian frame of the primitive cell below. A small v is a vacancy.", "structure_in_HSE06": {"in_words": "One Sn lies on a 4-fold site of Ga, with 4 N at 1.98 to 2.11 Å. A 4-fold site of Ga is empty, 3.03 Å from the Sn.", "atoms_as_element_x_y_z_spin": ["Sn 0.00 0.88 1.23 0.00", "N 0.00 -1.04 0.77 0.03", "N -1.67 1.92 0.68 0.00", "N 1.67 1.92 0.68 0.00", "N 0.00 1.08 -1.87 0.05", "N 0.00 0.96 3.34 0.00", "N -1.81 -1.92 -1.96 0.86", "N 1.81 -1.93 -1.96 0.86"]}, "spin_on_all_atoms_by_element": {"HSE06": {"Ga": -0.02, "N": 2.02, "Sn": 0.0}, "DD-PBE0": {"Ga": -0.02, "N": 2.02, "Sn": 0.0}, "r²SCAN": {"Ga": -0.03, "N": 2.03, "Sn": 0.0}, "PBEsol": {"Ga": 0.01, "N": 1.99, "Sn": 0.0}, "PBEsol on the mesh": {"Ga": 0.01, "N": 1.99, "Sn": 0.0}}, "isotopes": {"¹¹⁹Sn": {"I": "1/2", "γ/2π_MHz/T": -15.966, "natural_abundance_percent": 8.59, "tests_on_radicals": {"with s-like spin": {"all_electron_a_in_HSE06_MHz": -4108, "VASP's_error_percent": {"HSE06": -2, "r²SCAN": -3, "PBEsol": 4}}, "with pure p spin": {"all_electron_a_in_HSE06_MHz": -1134, "VASP's_error_percent": {"HSE06": -9, "r²SCAN": -22, "PBEsol": 8}}, "VASP's_error_in_b_in_HSE06_percent": 0}}, "¹⁴N": {"I": "1", "γ/2π_MHz/T": 3.078, "Q_barn": 0.02044, "natural_abundance_percent": 99.632, "tests_on_radicals": {"with s-like spin": {"all_electron_a_in_HSE06_MHz": 127, "VASP's_error_percent": {"HSE06": 2, "r²SCAN": 13, "PBEsol": 5}}, "with pure p spin": {"all_electron_a_in_HSE06_MHz": 26.2, "VASP's_error_percent": {"HSE06": 6, "r²SCAN": 67, "PBEsol": 22}}, "VASP's_error_in_b_in_HSE06_percent": 3}}, "⁶⁹Ga": {"I": "3/2", "γ/2π_MHz/T": 10.248, "Q_barn": 0.171, "natural_abundance_percent": 60.108, "tests_on_radicals": {"with s-like spin": {"all_electron_a_in_HSE06_MHz": 1783, "VASP's_error_percent": {"HSE06": -1, "r²SCAN": -3, "PBEsol": 0}}, "with pure p spin": {"all_electron_a_in_HSE06_MHz": -310, "VASP's_error_percent": {"HSE06": 22, "r²SCAN": 31, "PBEsol": 5}}, "VASP's_error_in_b_in_HSE06_percent": -2}}}, "about_the_shells": "No symmetry was imposed on the runs. The approximate point group has those of the crystal's operations that keep the nearby atoms within 0.07 Å (0.2 Å in a flexible network, if its bonds match), and the main spins and their couplings within 15%, in HSE06 or on a mesh if one was run. Spins and tensors are averaged over it, since the supercell and its k-point often have less symmetry than the defect. Where they split like nuclei by more than that, the group found is too low. A shell is the nuclei of one element that lie about as far from the defect's middle and whose principal values match within about 5% of the largest, by symmetry or by chance. Its values are their mean, and its place, neighbours and axis are those of one of them. Only the defect's own atoms, those with the most spin and the most strongly coupled are given, and none that lies nearly as close to the defect's image in the next cell. The values are for one frozen structure, whose spin can be gathered on fewer atoms than ESR finds. A real centre that hops or tunnels between like distortions shows their average, and one on another of the host's sites may differ.", "approximate_point_group": "Cs", "shells": [{"nucleus": "¹¹⁹Sn", "count": 1, "role": "the defect's own", "place_Å": "0.00 0.88 1.23", "from_the_nearest_atom_with_the_most_spin_Å": 4.62, "neighbours": "4 N at 1.98 to 2.11 Å", "spin_on_each_atom": {"HSE06": 0.0, "DD-PBE0": 0.001, "r²SCAN": 0.001, "PBEsol": 0.002, "PBEsol on the mesh": 0.002}, "spin_in_its_sphere_in_HSE06": {"s": -0.001, "d": 0.001}, "isotropic_a_MHz": {"HSE06": 14.2, "DD-PBE0": 16.0, "r²SCAN": 22.8, "PBEsol": 21.8, "PBEsol on the mesh": 19.6}, "axial_b_MHz": {"HSE06": -0.71, "DD-PBE0": -0.89, "r²SCAN": -1.04, "PBEsol": -1.72, "PBEsol on the mesh": -1.73}, "principal_values_in_HSE06_MHz": [15.1, 14.8, 12.8], "axis_of_b_in_HSE06": "0.00 0.96 -0.28"}, {"nucleus": "¹⁴N", "count": 2, "role": "the one with the most spin in HSE06", "place_Å": "1.81 -1.93 -1.96", "neighbours": "3 Ga at 1.92 to 1.93 Å", "spin_on_each_atom": {"HSE06": 0.861, "DD-PBE0": 0.834, "r²SCAN": 0.811, "PBEsol": 0.677, "PBEsol on the mesh": 0.683}, "spin_in_its_sphere_in_HSE06": {"s": 0.024, "p": 0.546}, "isotropic_a_MHz": {"HSE06": 18.6, "DD-PBE0": 17.0, "r²SCAN": 30.5, "PBEsol": 12.3, "PBEsol on the mesh": 12.5}, "core's_part_of_a_in_HSE06_MHz": -19.9, "axial_b_MHz": {"HSE06": 19.5, "DD-PBE0": 19.0, "r²SCAN": 18.7, "PBEsol": 15.2, "PBEsol on the mesh": 15.4}, "principal_values_in_HSE06_MHz": [57.5, -0.97, -0.84], "axis_of_b_in_HSE06": "0.81 -0.48 -0.33", "quadrupole_coupling_eQVzz/h_MHz": {"HSE06": 4.25, "DD-PBE0": 4.05, "r²SCAN": 3.81, "PBEsol": 2.65, "PBEsol on the mesh": 2.71}, "η_in_HSE06": 0.03}, {"nucleus": "⁶⁹Ga", "count": 2, "place_Å": "1.58 -3.68 -1.20", "from_the_nearest_atom_with_the_most_spin_Å": 1.93, "neighbours": "4 N at 1.93 to 1.95 Å", "spin_on_each_atom": {"HSE06": -0.004, "DD-PBE0": -0.004, "r²SCAN": -0.006, "PBEsol": -0.001, "PBEsol on the mesh": -0.001}, "spin_in_its_sphere_in_HSE06": {"s": -0.006, "p": -0.011, "d": 0.009}, "isotropic_a_MHz": {"HSE06": -52.6, "DD-PBE0": -50.4, "r²SCAN": -53.9, "PBEsol": -43.5, "PBEsol on the mesh": -42.3}, "axial_b_MHz": {"HSE06": 0.53, "DD-PBE0": 0.46, "r²SCAN": 0.55, "PBEsol": 0.19, "PBEsol on the mesh": 0.13}, "principal_values_in_HSE06_MHz": [-53.6, -52.7, -51.6], "axis_of_b_in_HSE06": "0.83 0.21 -0.51", "quadrupole_coupling_eQVzz/h_MHz": {"HSE06": 11.1, "DD-PBE0": 11.0, "r²SCAN": 10.8, "PBEsol": 10.7, "PBEsol on the mesh": 10.6}, "η_in_HSE06": 0.24}, {"nucleus": "⁶⁹Ga", "count": 2, "place_Å": "3.21 -0.84 -1.21", "from_the_nearest_atom_with_the_most_spin_Å": 1.92, "neighbours": "4 N at 1.92 to 1.96 Å", "spin_on_each_atom": {"HSE06": -0.005, "DD-PBE0": -0.004, "r²SCAN": -0.007, "PBEsol": -0.002, "PBEsol on the mesh": -0.002}, "spin_in_its_sphere_in_HSE06": {"s": -0.006, "p": -0.011, "d": 0.009}, "isotropic_a_MHz": {"HSE06": -51.8, "DD-PBE0": -49.5, "r²SCAN": -52.6, "PBEsol": -42.6, "PBEsol on the mesh": -42.2}, "axial_b_MHz": {"HSE06": 0.47, "DD-PBE0": 0.42, "r²SCAN": 0.55, "PBEsol": 0.71, "PBEsol on the mesh": 0.67}, "principal_values_in_HSE06_MHz": [-52.4, -52.2, -50.9], "axis_of_b_in_HSE06": "-0.44 0.74 0.50", "quadrupole_coupling_eQVzz/h_MHz": {"HSE06": 11.6, "DD-PBE0": 11.6, "r²SCAN": 11.2, "PBEsol": 11.0, "PBEsol on the mesh": 11.0}, "η_in_HSE06": 0.4}, {"nucleus": "⁶⁹Ga", "count": 2, "place_Å": "1.59 -1.79 -3.87", "from_the_nearest_atom_with_the_most_spin_Å": 1.93, "neighbours": "4 N at 1.92 to 1.95 Å", "spin_on_each_atom": {"HSE06": -0.002, "DD-PBE0": -0.002, "r²SCAN": -0.004, "PBEsol": 0.0, "PBEsol on the mesh": 0.0}, "spin_in_its_sphere_in_HSE06": {"s": -0.006, "p": -0.011, "d": 0.01}, "isotropic_a_MHz": {"HSE06": -49.1, "DD-PBE0": -47.0, "r²SCAN": -51.0, "PBEsol": -41.3, "PBEsol on the mesh": -41.0}, "axial_b_MHz": {"HSE06": 1.68, "DD-PBE0": 1.66, "r²SCAN": 1.59, "PBEsol": 1.59, "PBEsol on the mesh": 1.6}, "principal_values_in_HSE06_MHz": [-51.5, -50.0, -45.7], "axis_of_b_in_HSE06": "0.73 -0.41 0.55", "quadrupole_coupling_eQVzz/h_MHz": {"HSE06": 10.4, "DD-PBE0": 9.98, "r²SCAN": 9.31, "PBEsol": 7.91, "PBEsol on the mesh": 8.04}, "η_in_HSE06": 0.88}, {"nucleus": "¹⁴N", "count": 1, "place_Å": "0.00 1.08 -1.87", "from_the_nearest_atom_with_the_most_spin_Å": 3.51, "neighbours": "3 Ga at 1.87 to 1.88 Å", "spin_on_each_atom": {"HSE06": 0.049, "DD-PBE0": 0.066, "r²SCAN": 0.092, "PBEsol": 0.176, "PBEsol on the mesh": 0.177}, "spin_in_its_sphere_in_HSE06": {"s": 0.003, "p": 0.036}, "isotropic_a_MHz": {"HSE06": 3.46, "DD-PBE0": 3.92, "r²SCAN": 5.86, "PBEsol": 6.41, "PBEsol on the mesh": 6.51}, "core's_part_of_a_in_HSE06_MHz": -1.27, "axial_b_MHz": {"HSE06": 1.24, "DD-PBE0": 1.64, "r²SCAN": 2.23, "PBEsol": 3.93, "PBEsol on the mesh": 3.97}, "principal_values_in_HSE06_MHz": [5.95, 2.33, 2.11], "axis_of_b_in_HSE06": "0.00 0.99 -0.15", "quadrupole_coupling_eQVzz/h_MHz": {"HSE06": -1.96, "DD-PBE0": -1.83, "r²SCAN": -1.6, "PBEsol": -0.97, "PBEsol on the mesh": -0.92}, "η_in_HSE06": 0.05}, {"nucleus": "⁶⁹Ga", "count": 1, "place_Å": "0.00 0.97 -3.75", "from_the_nearest_atom_with_the_most_spin_Å": 3.86, "neighbours": "4 N at 1.88 to 1.97 Å", "spin_on_each_atom": {"HSE06": -0.002, "DD-PBE0": -0.002, "r²SCAN": -0.002, "PBEsol": -0.001, "PBEsol on the mesh": -0.001}, "spin_in_its_sphere_in_HSE06": {"s": -0.001, "p": -0.001, "d": 0.001}, "isotropic_a_MHz": {"HSE06": -5.3, "DD-PBE0": -6.45, "r²SCAN": -10.1, "PBEsol": -14.8, "PBEsol on the mesh": -14.6}, "axial_b_MHz": {"HSE06": 0.18, "DD-PBE0": 0.17, "r²SCAN": 0.16, "PBEsol": -0.03, "PBEsol on the mesh": -0.04}, "principal_values_in_HSE06_MHz": [-5.57, -5.4, -4.93], "axis_of_b_in_HSE06": "0.00 0.79 -0.62", "quadrupole_coupling_eQVzz/h_MHz": {"HSE06": -22.5, "DD-PBE0": -22.0, "r²SCAN": -21.1, "PBEsol": -19.7, "PBEsol on the mesh": -19.5}, "η_in_HSE06": 0.05}, {"nucleus": "¹⁴N", "count": 1, "place_Å": "0.00 -1.04 0.77", "from_the_nearest_atom_with_the_most_spin_Å": 3.39, "neighbours": "2 Ga at 1.88 Å and 1 Sn at 1.98 Å", "spin_on_each_atom": {"HSE06": 0.034, "DD-PBE0": 0.039, "r²SCAN": 0.046, "PBEsol": 0.056, "PBEsol on the mesh": 0.057}, "spin_in_its_sphere_in_HSE06": {"s": 0.002, "p": 0.025}, "isotropic_a_MHz": {"HSE06": 2.94, "DD-PBE0": 2.79, "r²SCAN": 3.36, "PBEsol": 2.06, "PBEsol on the mesh": 2.16}, "core's_part_of_a_in_HSE06_MHz": -0.89, "axial_b_MHz": {"HSE06": 0.85, "DD-PBE0": 0.95, "r²SCAN": 1.08, "PBEsol": 1.17, "PBEsol on the mesh": 1.21}, "principal_values_in_HSE06_MHz": [4.64, 2.27, 1.9], "axis_of_b_in_HSE06": "0.00 0.25 0.97", "quadrupole_coupling_eQVzz/h_MHz": {"HSE06": -2.44, "DD-PBE0": -2.42, "r²SCAN": -2.33, "PBEsol": -2.31, "PBEsol on the mesh": -2.28}, "η_in_HSE06": 0.61}], "agreement_between_methods": {"about": "Each is against HSE06. The overlap is 1 − Σ|s − s′|/Σ(|s| + |s′|) over all atoms, and is 1 where their spins are the same. The counts and the mean are over the shells above that have a principal value of 5 MHz or more in HSE06, and the mean is of the changes' sizes, in the principal value whose axis lies nearest to that of HSE06's largest.", "DD-PBE0": {"overlap_of_the_atoms'_spins": 0.97, "shells_with_the_same_sign_of_a": "7 of 7", "same_strongest_shell": true, "mean_change_in_the_largest_principal_value_percent": 10}, "r²SCAN": {"overlap_of_the_atoms'_spins": 0.95, "shells_with_the_same_sign_of_a": "7 of 7", "same_strongest_shell": true, "mean_change_in_the_largest_principal_value_percent": 35}, "PBEsol": {"overlap_of_the_atoms'_spins": 0.82, "shells_with_the_same_sign_of_a": "7 of 7", "same_strongest_shell": false, "mean_change_in_the_largest_principal_value_percent": 61}}, "host_crystal": {"space_group": "P6_3mc", "primitive_cell_Å": ["3.1839 0.0000 0.0000", "-1.5920 2.7574 0.0000", "0.0000 0.0000 5.1846"], "supercell_matrix": [[3, -1, 1], [-2, -3, 2], [1, -2, -2]], "nearest_image_Å": 12.6}, "run_times": ["a rough start in PBEsol or PBEsol+U, an HSE06 relaxation, and the couplings in HSE06 and then in the three other methods, and in PBEsol on a mesh, in VASP (155 atoms): 5,481 s on 32 vCPUs (Intel Xeon)."]}